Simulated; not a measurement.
{"formula": "La8FeCo2", "space_group": "C2/m", "property": "electric field gradients and quadrupole couplings", "method": {"name": "r²SCAN", "program": "dft", "known_error": "These runs use the DFT code's usual PAW data, as the ground state did."}, "notes": ["The gradients are for atoms at rest. Vzz is the tensor's principal value of largest size. A coupling is the size of eQVzz/h, for the isotope's tabulated quadrupole moment Q (Stone, IAEA, INDC(NDS)-0833, 2021). A site's number counts its element's sites in the structure's order.", "At La1, La2, La3 and Fe, a coarser mesh of k-points may change the gradient by up to a quarter, or by 0.04 × 10²¹ V/m² where it is small.", "The gradients are those of the magnetic state, whose order, uneven filling of the orbitals or slight distortion can give a site a gradient or an asymmetry that the structure's symmetry forbids. Where it makes a site's atoms differ, the largest is given. An NQR line leaves out the hyperfine field of that order, which would split it.", "The remaining notes are on the crystal's structure and ground state.", "r²SCAN puts the magnetic metals Cr, Fe and Co too low in energy beside many of their compounds, so one that has been made can seem unstable, most of all where that element is among its competing phases.", "r²SCAN can give a metal moments that are too large, or that the real one lacks, and can choose the wrong order."], "caution": "Some of these results are doubtful; see the notes after them.", "values": {"sites": {"La1": {"Vzz_1e21_V_per_m2": -6.26, "asymmetry": 0.74, "isotope": "139La", "quadrupole_coupling_size_MHz": 31.2, "highest_NQR_line_MHz": 6.29}, "La2": {"Vzz_1e21_V_per_m2": -14.7, "asymmetry": 0.92, "isotope": "139La", "quadrupole_coupling_size_MHz": 73.0, "highest_NQR_line_MHz": 14.2}, "La3": {"Vzz_1e21_V_per_m2": 9.35, "asymmetry": 0.14, "isotope": "139La", "quadrupole_coupling_size_MHz": 46.6, "highest_NQR_line_MHz": 9.96}, "Fe": {"Vzz_1e21_V_per_m2": -3.37, "asymmetry": 0.38}, "Co": {"Vzz_1e21_V_per_m2": -8.45, "asymmetry": 0.61, "Vzz_axis": "along b", "isotope": "59Co", "quadrupole_coupling_size_MHz": 85.8, "highest_NQR_line_MHz": 17.7}}}, "structure": {"cell": {"a": 13.086, "b": 7.328, "c": 7.257, "beta": 90.38}, "sites": [["La", "4i", 0.2034, 0, 0.8815], ["La", "4i", 0.2815, 0, 0.4057], ["La", "8j", 0.0332, 0.2452, 0.2584], ["Fe", "2a", 0, 0, 0], ["Co", "4i", 0.1196, 0, 0.5554]], "relaxed_in": "r²SCAN", "starting_structure": "a calculated one from the Alexandria database"}, "ground_state": {"method": "r²SCAN", "program": "dft", "energy_above_hull_meV_per_atom": 178, "magnetic_order": "antiferromagnetic"}, "notes_on_the_results": {"notes": ["By Löwdin's projections in the DFT code, Co's d orbitals hold 7.97 electrons, and dxy + dx²−y² − (dxz + dyz)/2 − dz² is −0.05, with z along the axis of Vzz. These counts move charge from anions to cations, so they compare only between sites with like neighbours, and to about 0.03 electron. A positive imbalance makes Vzz more positive, but uneven p orbitals, which aren't counted, often outweigh it.", "Where the asymmetry is near 1, Vzz's sign and axis say little."]}, "run_times": {"this_property": ["r²SCAN single point with electric field gradients (22 atoms, 300 k-points, spin-polarised): 7.0 min on 16 vCPUs (Intel Xeon).", "r²SCAN single point with electric field gradients on a coarser k-mesh as a check (22 atoms, 128 k-points, spin-polarised): 4.6 min on 16 vCPUs (Intel Xeon).", "r²SCAN single point, 2 runs (22 atoms, 128 k-points, spin-polarised): 2.1 to 7.6 min each on 16 vCPUs (AMD EPYC).", "Together these used 5.7 vCPU-hours."]}}